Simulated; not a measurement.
{"formula": "RbLaTiS4", "space_group": "P2_1/m", "property": "orbital make-up of the electronic states", "method": {"name": "r²SCAN+rVV10, with Löwdin's projections of the states", "program": "our DFT code", "known_error": "In our tests on 61 crystals, our DFT code and VASP agreed within 0.05 eV on a centre and 1 point on a share nine times in ten, but another choice of orbitals often changes a share by 10 to 60% of itself, and typically moves a centre by 0.1 eV, or by 0.3 for an early metal's d and 0.7 for a metal's p."}, "notes": ["Our DFT code projects the states on free atoms' orbitals, made orthogonal by Löwdin's method, and our own script averages over energy, so counts and shares are approximate.", "A shell's centre is the mean energy of the middle 80% of its filled states, over all its element's atoms, and its marks are the means around their 10% and 90% points. Its count includes its share of the bonds, so a formally empty shell has one too.", "Energies are from the valence-band top, and states are counted down to −12 eV, or −17 for Rb 4p, La 5d, Ti 3d and S 3p. A shell may have gaps between its marks, so its centre is a mean and needn't be a level. Weight in a distant band can pull a mark far out, and the centre too.", "The shares of the highest filled and the lowest empty state are means over any states that are degenerate with them. Those within 0.3 eV can differ, since a flatter band nearby can outweigh that state.", "The rest of the states lies in shells that aren't named, such as most elements' outer s, or in no orbital, as between the atoms. Most metals' empty p shells aren't projected on, so their neighbours' counts and shares take in part of that weight.", "The d shell of La is wide enough to take in part of the neighbours' states, so its weight in the filled states can be too high.", "The f shell of La is empty in the free atom, so its count is mixed in from other states, and its weight in the filled states depends much on the projection.", "r²SCAN puts the empty f levels of La too low, so their share of the lowest empty states can be too high.", "These states are calculated without spin–orbit coupling, which would split Rb 4p.", "The remaining notes are on the crystal's structure and ground state.", "The gap in r²SCAN+rVV10 is typically 20 to 30% too narrow, by our tests."], "values": {"filled_shells": {"Rb 4p": {"electrons_per_atom": 6.0, "centre_eV": -9.72, "lower_mark_eV": -9.9, "upper_mark_eV": -9.6}, "La 5d": {"electrons_per_atom": 1.7, "centre_eV": null, "lower_mark_eV": null, "upper_mark_eV": -0.8}, "La 4f": {"electrons_per_atom": 0.2, "centre_eV": -1.19, "lower_mark_eV": -4.7, "upper_mark_eV": -0.3}, "Ti 3d": {"electrons_per_atom": 2.7, "centre_eV": null, "lower_mark_eV": null, "upper_mark_eV": -1.0}, "S 3p": {"electrons_per_atom": 4.7, "centre_eV": -1.57, "lower_mark_eV": -2.7, "upper_mark_eV": -0.5}}, "shares_within_0.3_eV_of_the_valence_band_top_percent": {"S 3p": 90, "La 5d": 3, "La 4f": 2, "Ti 3d": 2, "the rest": 3}, "shares_within_0.3_eV_of_the_conduction_band_bottom_percent": {"Ti 3d": 54, "La 5d": 16, "S 3p": 14, "La 4f": 9, "the rest": 7}, "shares_of_the_highest_filled_state_percent": {"S 3p": 91, "La 4f": 3, "La 5d": 2, "Ti 3d": 2, "the rest": 2}, "shares_of_the_lowest_empty_state_percent": {"Ti 3d": 56, "La 5d": 15, "S 3p": 12, "La 4f": 6, "the rest": 11}}, "structure": {"cell": {"a": 6.837, "b": 6.68, "c": 8.998, "beta": 108.36}, "sites": [["Rb", "2e", 0.2229, 0.25, 0.4353], ["La", "2e", 0.2707, 0.25, 0.9479], ["Ti", "2e", 0.7152, 0.25, 0.8169], ["S", "2e", 0.9141, 0.25, 0.0671], ["S", "2e", 0.9181, 0.25, 0.6642], ["S", "4f", 0.5076, 0.007, 0.2167]], "relaxed_in": "r²SCAN+rVV10", "starting_structure": "a calculated one from the Alexandria database"}, "ground_state": {"method": "r²SCAN+rVV10", "program": "our DFT code", "energy_above_hull_meV_per_atom": 12, "magnetic_order": "none"}, "notes_on_the_results": {"notes": ["Part of La 5d lies far down, among the s bands, which pull its lower mark down to −11.3 eV, and can pull its centre too, which comes out at −2.91 eV, so neither is given as a value.", "Part of Ti 3d lies far down, among the s bands, which pull its lower mark down to −6.2 eV, and can pull its centre too, which comes out at −1.82 eV, so neither is given as a value.", "The highest energy at which Rb 4p holds most of the states is −9.58 eV, and the next band begins 6.30 eV above that."]}, "run_times": {"this_property": ["Our DFT code, r²SCAN+rVV10 single point with density of states (14 atoms, 48 k-points, 567-point k-mesh for the density of states): 67 s on 16 vCPUs (Intel Xeon)."]}}